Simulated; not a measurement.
{"formula": "ZnCr(BO3)2", "space_group": "R-3", "property": "magnetic ground state among collinear orders", "method": {"name": "r²SCAN+U (U = 1 eV on Cr)", "program": "dft", "known_error": "On oxides and halides with a U in our tests, it told rightly whether a magnet has a net moment or is an antiferromagnet in 158 of 184, missed measured ordered moments by 0.3 μB on average, and gave an order to 10 of 11 that really have none. Its competing phases and elements may have used any of our builds. Put on one zero, their energies agreed within 0.13 meV per atom in nine of ten, but about one magnetic run in fifty ended in another state."}, "notes": ["The moments are spins alone, and a site's is that within a sphere whose radius is about 0.4 of its atom's shortest bond."], "caution": "Some of these results are doubtful; see the notes after them.", "values": {"magnetic_order": "ferromagnetic", "kind_of_order_is_decided_in_this_method": true, "net_moment_μB_per_formula_unit": 2.0, "magnetisation_T": 0.26, "site_moments_μB": {"Cr": 1.82}, "list_of_orders": [{"order": "parallel spins", "energy_meV_per_magnetic_atom": 0}, {"order": "spins opposed in none of the Cr–Cr pairs at 4.61 Å and half at 5.47 Å", "energy_meV_per_magnetic_atom": 5.0}, {"order": "spins opposed in none of the Cr–Cr pairs at 4.61 Å and all at 5.47 Å", "energy_meV_per_magnetic_atom": 9.9}, {"order": "spins opposed in 2/3 of the Cr–Cr pairs at 4.61 Å and 1/3 at 5.47 Å", "energy_meV_per_magnetic_atom": 14.7}]}, "structure": {"cell": {"a": 4.609, "c": 14.351}, "sites": [["Zn", "3a", 0, 0, 0], ["Cr", "3b", 0, 0, 0.5], ["B", "6c", 0, 0, 0.2445], ["O", "18f", 0.0199, 0.3081, 0.2452]], "relaxed_in": "r²SCAN+U (U = 1 eV on Cr)", "starting_structure": "a calculated one from the Open Quantum Materials Database"}, "ground_state": {"method": "r²SCAN+U", "program": "dft", "energy_above_hull_meV_per_atom": 71}, "notes_on_the_results": {"notes": ["By their coarse meshes of k-points, the list's energies can be several meV off.", "This is the lowest state found from ten collinear starts. The list's distances and energies, per Cr, are from rougher runs with fewer k-points, on the structure relaxed from parallel spins. With the full k-points, and relaxed only where that promised a gain, the best other state of short period (spins opposed in none of the pairs at 4.61 Å and all at 5.47 Å) lies 9.9 meV per Cr higher. An order that turns over less often, as with two layers up and two down, or unevenly, as with one spin in four, lies closer to parallel spins, at +5.0 meV per Cr with the full k-points, but isn't counted as the best other state. The list leaves out further states, from +17.9 up.", "The electrons with a U may settle in several states, and this is the lowest that a search found in this cell.", "In our tests on oxides of tetravalent or pentavalent Cr, so narrow a gap in r²SCAN with a U was typically a quarter of HSE06's. So it may be several times too narrow, though the only one that we could set against measurement was too wide."]}}